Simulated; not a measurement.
{"formula": "MnAl6Si2", "space_group": "P-62m", "property": "magnetic ordering temperature, exchange couplings and magnons", "method": {"name": "r²SCAN linear response, with a classical Monte Carlo", "program": "The DFT code and UppASD 6.0.2"}, "notes": ["The spins are turned slightly, with all the electrons free to relax, and the energy is mapped on E = −Σ J e·e over pairs of unit vectors, so a positive J favours parallel spins.", "The response is on a k-mesh of 200 points, with 372 empty bands and a smearing of 0.1 eV.", "The model leaves out anisotropy, which can hold a collinear order against a small gain.", "The Curie–Weiss temperature is much rougher than an ordering temperature, and can have the wrong sign where couplings compete.", "A coupling's neighbours are the number of such pairs that an atom of its first site has, on average.", "The remaining notes are on the crystal's structure and ground state.", "r²SCAN can give a metal moments that are too large, or that the real one lacks, and can choose the wrong order."], "caution": "Some of these results are doubtful; see the notes after them.", "structure": {"cell": {"a": 6.745, "c": 3.52}, "sites": [["Mn", "1a", 0, 0, 0], ["Al", "3f", 0.3744, 0, 0], ["Al", "3g", 0.7429, 0, 0.5], ["Si", "2d", "1/3", "2/3", 0.5]], "relaxed_in": "r²SCAN", "starting_structure": "a calculated one from the Alexandria database"}, "values": {"neel_temperature_K": null, "mean_field_temperature_K": null, "curie_weiss_temperature_K": 450, "model_keeps_the_order": false, "magnon_bandwidth_meV": null, "mean_spins_with_what_they_induce_μB": {"Mn": 1.22}, "chief_couplings": [{"pair": "Mn–Mn", "distance_Å": 3.52, "neighbours": 2, "spins": "parallel", "J_meV": 38.2}, {"pair": "Mn–Mn", "distance_Å": 7.04, "neighbours": 2, "spins": "parallel", "J_meV": 5.0}, {"pair": "Mn–Mn", "distance_Å": 7.61, "neighbours": 8, "spins": "parallel", "J_meV": 4.8}, {"pair": "Mn–Mn", "distance_Å": 7.61, "neighbours": 4, "spins": "opposed", "J_meV": 2.9}, {"pair": "Mn–Mn", "distance_Å": 9.75, "neighbours": 12, "spins": "33% opposed", "J_meV": {"from": -2.2, "to": -1.5}}, {"pair": "Mn–Mn", "distance_Å": 12.2, "neighbours": 12, "spins": "67% opposed", "J_meV": {"from": -2.7, "to": -1.9}}]}, "ground_state": {"method": "r²SCAN", "program": "dft", "energy_above_hull_meV_per_atom": 142, "magnetic_order": "antiferromagnetic"}, "notes_on_the_results": {"notes": ["With all its spins parallel, the crystal lies 14 meV per spin above this order in r²SCAN, which is far more than in the model. So its spins don't follow the model, and none of these values can be relied on.", "In this calculation it is a metal.", "All of one atom's couplings add up to: Mn +106 meV. In such a sum each counts as positive where it favours this order. The model fades them out between 7 and 14 Å, and each sum is of the faded ones, though the chief couplings are given whole. Pairs that the crystal's symmetry relates have different couplings in this order, which no Heisenberg model on a rigid lattice would give. The couplings are therefore averaged, and then add up to: Mn +98.6 meV. In the model, parallel spins lie 8.9 meV per spin below this order, with the structure held.", "Cooled in UppASD, the model ends in another collinear order, 8.9 meV per spin below this order. That gain is 15.2% of the cooled state's energy. In that state the Mn–Mn pairs at 7.61 Å that are opposed in this order have a mean cosine of +1.00, and the Mn–Mn pairs at 9.75 Å that are opposed in this order have a mean cosine of +1.00. That is for the averaged couplings. With those that were calculated, a small turn lowers this order's energy.", "In a classical Monte Carlo (UppASD) the cooled state orders at 274 K, against 450 K in mean field. Since that state isn't the collinear order that was calculated, neither of its temperatures is given as a value. Couplings from small turns may not hold so far from the calculated order, so they suggest only that turning some spins would lower it."]}, "run_times": {"this_property": ["r²SCAN single point (36 atoms, 28 k-points, spin-polarised, light settings): 14 s on 16 vCPUs (AMD EPYC).", "r²SCAN single point with exchange couplings (36 atoms, 200 k-points, spin-polarised): 24 min on 32 vCPUs (AMD EPYC).", "UppASD, classical Heisenberg Monte Carlo temperature scan with the model's ground state (4 spins and 192 couplings per cell, supercells of some thousands of spins): 1.7 min on 16 vCPUs (Intel Xeon).", "Together these used 14 vCPU-hours."]}}